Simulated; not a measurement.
{"formula": "BaBiSe3", "space_group": "P2_12_12_1", "property": "effective masses", "method": {"name": "r²SCAN+rVV10 without spin–orbit coupling or phonons, as the bare bands' conductivity masses, averaged over each edge's carriers at 300 K", "program": "The DFT code and BoltzTraP2 26.3.1", "known_error": "Without spin–orbit coupling, masses in compounds of Tl, Pb, Bi, Po or At can be far off, and in our tests on two lead chalcogenides were about four times the measured ones or more."}, "notes": ["A carrier's mass is the harmonic mean over directions.", "The distance to the next band is the least at one k-point, among the states within 0.1 eV of the edge.", "Spin–orbit coupling on its heavy atoms can change the masses markedly.", "Coordinates of k are in the reciprocal axes of the conventional cell.", "The remaining notes are on the crystal's structure and ground state.", "Without spin–orbit coupling, the gap in r²SCAN+rVV10 of a compound of Pb, Bi or Po can be far wider than the real one, as it is in PbTe and Bi₂Te₃.", "With spin–orbit coupling a gap in r²SCAN+rVV10 is usually too narrow, so it needn't be nearer the real one than the gap without."], "caution": "The crystal's structure or ground state is in some doubt; see the notes after the results.", "structure": {"cell": {"a": 4.407, "b": 16.192, "c": 16.977}, "sites": [["Ba", "4a", 0.2421, 0.0368, 0.3316], ["Ba", "4a", 0.2152, 0.8927, 0.0913], ["Bi", "4a", 0.2408, 0.7173, 0.7044], ["Bi", "4a", 0.249, 0.6286, 0.4692], ["Se", "4a", 0.1553, 0.7652, 0.9338], ["Se", "4a", 0.1631, 0.2923, 0.6851], ["Se", "4a", 0.2018, 0.1775, 0.9047], ["Se", "4a", 0.223, 0.0997, 0.134], ["Se", "4a", 0.2338, 0.5266, 0.0274], ["Se", "4a", 0.232, 0.5657, 0.7717]], "relaxed_in": "r²SCAN+rVV10", "starting_structure": "a measured one from the Crystallography Open Database"}, "values": {"electron_mass_mₑ": 0.65, "electron_masses_by_direction_mₑ": {"along a": 0.32, "along c": 0.75, "along b": 5.8}, "electron_density_of_states_mass_mₑ": 1.2, "effective_density_of_conduction_states_at_300_K_per_cm3": 3.5e+19, "conduction_bottom_at": "zone-boundary point k = (0, 0, 0.5)", "distance_to_the_next_conduction_band_eV": 0.0, "hole_mass_mₑ": 0.96, "hole_masses_by_direction_mₑ": {"along c": 0.74, "along a": 0.85, "along b": 1.7}, "hole_density_of_states_mass_mₑ": 1.9, "effective_density_of_valence_states_at_300_K_per_cm3": 6.6e+19, "valence_top_at": "near k = (0.36, 0.06, 0.06)", "distance_to_the_next_valence_band_eV": 0.0}, "ground_state": {"method": "r²SCAN+rVV10", "program": "dft", "energy_above_hull_meV_per_atom": 0, "magnetic_order": "none"}, "notes_on_the_results": {"notes": ["Two bands meet at the conduction bottom, to within 5 meV.", "The remaining notes are on the crystal's structure and ground state.", "The ground state's band edges weren't searched for again with spin–orbit coupling, so its gap with that may be too wide."]}, "run_times": {"this_property": ["r²SCAN+rVV10 single point with band energies, 7 runs (40 atoms, 24 k-points): from 32 s (bands at 2 k-points) to 11 min (bands at 320 k-points) on 16 vCPUs (AMD EPYC), summing to 35 min.", "BoltzTraP2, band interpolation and Boltzmann transport (40 atoms, 8 bands, 390 irreducible k-points): 9 s on 4 vCPUs (AMD EPYC).", "Together these used 9.3 vCPU-hours."]}}